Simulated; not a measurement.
{"material": "amorphous Ti₀.₆Sc₀.₄O₁.₈ on InAs", "family": "amorphous insulators on silicon, germanium and other cubic channels", "design": {"channel": "InAs", "host": "Ti", "guest": "Sc", "share": 0.4, "nitrogen": 0}, "what": "one periodic stack of amorphous Ti₀.₆Sc₀.₄O₁.₈ and InAs(001), with two interfaces", "formula": "In48Sc22Ti33As40O111", "method": "A stack is periodic, with two abrupt interfaces on InAs(001), and has no native oxide, interlayer, hydrogen or fixed charge. Both of the channel's faces end in In. The insulator has just enough extra anions to take the electrons of the faces' cut bonds. The insulator was melted and quenched between the faces by the learned potential PET-MAD, with every mass set to 25 u, under restraints that keep the channel whole, its back bonds free of anions, the anions apart and the film unpolarised. Then r²SCAN relaxed it for up to about eight steps at one k-point, with the channel's inner planes held, and lined up the two sides by the potentials at their atoms. The insulator's edges are medians over 6 cells of the glass alone, which PET-MAD quenched and r²SCAN relaxed. They are from PBE0 with 1/ε∞ of exact exchange, in one snapshot of PET-MAD's zero-point and 300 K vibrations. The channel's edges are HSE06's at r²SCAN's lattice, with the valence edge raised as spin–orbit coupling raises r²SCAN's. The code is our DFT code, but for the channel's lattice and spin–orbit shift and the glass's ε∞, which are VASP's.", "check_against_measurements": {"summary": "This method failed its check, against internal photoemission from one group on 12 channels and photoemission from seven groups on silicon. Between channels, a change in the insulator's conduction edge over the channel's valence edge was 0.68 eV off (root mean square), where 0.5 was allowed and predicting no change gives 0.70. A change of insulator was 0.69 eV off for electrons, against 0.64, and 0.87 for holes, against 0.92. Without silica, both were about twice as far off as predicting no change. Against internal photoemission, the conduction edges of insulators other than silica lay 0.5 eV too low on silicon, on average, and 0.5 eV too high on germanium. Barriers for holes were 0.7 eV too high on average, and Al₂O₃'s and HfO₂'s on silicon 0.9 to 2.3 eV too high. Nine of the alloy channels weren't compared, SiGe among them. The channel's gap, which the barrier for electrons subtracts, is unchecked, as are the density, the permittivity and the bonds.", "properties": {}}, "caveats": ["The potential feels no long-range field, and it sets where the ions near the interface end up, and so the interface's dipole. Melting eight pairs again in r²SCAN moved their mean barriers by up to 0.7 eV, and the standard errors leave that out.", "A stack has a gap if r²SCAN gives it over 0.3 eV at its one k-point. The others are averaged in, and the mean is unsound if they are the majority.", "By our own rule, a cell is partly crystallised if its cations' strongest Bragg peak is over half a perfect crystal's. Glassy ones have 0.15 to 0.4 of it, and some lie between.", "The hybrid's gaps of these glasses can miss those of real films by about 2 eV either way. Silica's is 9.9 eV against a measured 8.9 (Afanas'ev and Stesmans, 2000)."], "this_stack": {"electron_barrier_ev": 2.169, "hole_barrier_ev": 2.542, "r2scan_gap_at_one_k_point_ev": 1.079}, "mean_of_all_stacks": {"electron_barrier_ev": 2.243, "hole_barrier_ev": 2.469, "percent_with_a_gap": 100.0}, "partly_crystallised": false, "strongest_bragg_peak_of_the_cations": 0.178, "mean_atom_of_the_channel_faces": {"bonds_to_insulator_anions": 2.562, "bonds_to_insulator_cations": 0.438, "bonds_along_the_face": 0.0, "share_with_under_four_bonds": 0.0}, "largest_force_left_ev_angstrom": 0.102, "quench_ps": 13.8, "structure_from_learned_potential": {"lattice_angstrom": [[12.219, 0.0, 0.0], [0.0, 12.219, 0.0], [0.0, 0.0, 31.295]], "sites_fractional": [["In", 0.9941, 0.9789, 0.4843], ["In", 0.2139, 0.2121, 0.5024], ["In", 0.9686, 0.4602, 0.4751], ["In", 0.2978, 0.8053, 0.4959], ["In", 0.5145, 0.0108, 0.474], ["In", 0.7518, 0.2504, 0.487], ["In", 0.5556, 0.5433, 0.4928], ["In", 0.7663, 0.7877, 0.5014], ["As", 0.133, 0.3567, 0.4418], ["As", 0.362, 0.1336, 0.4413], ["As", 0.1373, 0.8678, 0.4389], ["As", 0.384, 0.6339, 0.4511], ["As", 0.6271, 0.3824, 0.4414], ["As", 0.8723, 0.1175, 0.4397], ["As", 0.6408, 0.8702, 0.4363], ["As", 0.8652, 0.6309, 0.4418], ["In", 0.9994, 0.2458, 0.3907], ["In", 0.2499, 0.002, 0.3898], ["In", 0.9989, 0.7435, 0.3919], ["In", 0.2524, 0.4996, 0.3944], ["In", 0.4966, 0.2533, 0.3922], ["In", 0.7518, 0.0006, 0.3878], ["In", 0.5016, 0.7498, 0.3917], ["In", 0.753, 0.5054, 0.3899], ["As", 0.125, 0.125, 0.3416], ["As", 0.375, 0.375, 0.3416], ["As", 0.125, 0.625, 0.3416], ["As", 0.375, 0.875, 0.3416], ["As", 0.625, 0.125, 0.3416], ["As", 0.875, 0.375, 0.3416], ["As", 0.625, 0.625, 0.3416], ["As", 0.875, 0.875, 0.3416], ["In", 0.0, 0.0, 0.2928], ["In", 0.25, 0.25, 0.2928], ["In", 0.0, 0.5, 0.2928], ["In", 0.25, 0.75, 0.2928], ["In", 0.5, 0.0, 0.2928], ["In", 0.75, 0.25, 0.2928], ["In", 0.5, 0.5, 0.2928], ["In", 0.75, 0.75, 0.2928], ["As", 0.125, 0.375, 0.244], ["As", 0.375, 0.125, 0.244], ["As", 0.125, 0.875, 0.244], ["As", 0.375, 0.625, 0.244], ["As", 0.625, 0.375, 0.244], ["As", 0.875, 0.125, 0.244], ["As", 0.625, 0.875, 0.244], ["As", 0.875, 0.625, 0.244], ["In", 0.0, 0.25, 0.1952], ["In", 0.25, 0.0, 0.1952], ["In", 0.0, 0.75, 0.1952], ["In", 0.25, 0.5, 0.1952], ["In", 0.5, 0.25, 0.1952], ["In", 0.75, 0.0, 0.1952], ["In", 0.5, 0.75, 0.1952], ["In", 0.75, 0.5, 0.1952], ["As", 0.125, 0.125, 0.1464], ["As", 0.375, 0.375, 0.1464], ["As", 0.125, 0.625, 0.1464], ["As", 0.375, 0.875, 0.1464], ["As", 0.625, 0.125, 0.1464], ["As", 0.875, 0.375, 0.1464], ["As", 0.625, 0.625, 0.1464], ["As", 0.875, 0.875, 0.1464], ["In", 0.9959, 0.0068, 0.096], ["In", 0.2466, 0.2533, 0.0933], ["In", 0.9988, 0.5028, 0.0935], ["In", 0.2396, 0.7598, 0.0978], ["In", 0.4928, 0.0106, 0.0961], ["In", 0.7465, 0.2523, 0.0977], ["In", 0.4973, 0.5035, 0.099], ["In", 0.7512, 0.7486, 0.0963], ["As", 0.1258, 0.3827, 0.0383], ["As", 0.3716, 0.1327, 0.0403], ["As", 0.1218, 0.8851, 0.046], ["As", 0.3728, 0.6333, 0.0538], ["As", 0.6182, 0.3782, 0.0501], ["As", 0.8753, 0.1425, 0.0461], ["As", 0.6296, 0.8891, 0.0516], ["As", 0.8662, 0.6202, 0.0439], ["In", 0.9947, 0.2575, 0.9876], ["In", 0.2663, 0.9844, 0.99], ["In", 0.9743, 0.7716, 0.0013], ["In", 0.2629, 0.5224, 0.9969], ["In", 0.4883, 0.2842, 0.9934], ["In", 0.7678, 0.9968, 0.0017], ["In", 0.4984, 0.7618, 0.009], ["In", 0.7284, 0.4915, 0.9931], ["O", 0.0629, 0.9346, 0.5985], ["O", 0.4472, 0.9638, 0.6779], ["O", 0.662, 0.6578, 0.5212], ["O", 0.0059, 0.413, 0.5944], ["O", 0.0236, 0.0984, 0.9638], ["Ti", 0.2085, 0.7287, 0.7244], ["O", 0.7962, 0.8355, 0.6976], ["O", 0.5828, 0.9619, 0.7584], ["O", 0.3653, 0.0261, 0.9318], ["O", 0.1246, 0.0986, 0.8856], ["O", 0.9858, 0.7885, 0.6618], ["O", 0.5421, 0.7941, 0.943], ["O", 0.4867, 0.273, 0.5806], ["Ti", 0.9089, 0.4012, 0.9132], ["Sc", 0.2879, 0.2469, 0.7955], ["O", 0.9, 0.5393, 0.662], ["O", 0.259, 0.3413, 0.6394], ["O", 0.4601, 0.8269, 0.8062], ["O", 0.5861, 0.5181, 0.7208], ["Ti", 0.1839, 0.7577, 0.9222], ["O", 0.138, 0.531, 0.7994], ["Sc", 0.9627, 0.3885, 0.6747], ["O", 0.5959, 0.4882, 0.5572], ["O", 0.4178, 0.3728, 0.7048], ["Ti", 0.943, 0.8662, 0.7055], ["Sc", 0.798, 0.0456, 0.6431], ["O", 0.5959, 0.7723, 0.706], ["O", 0.4555, 0.2519, 0.7708], ["O", 0.5258, 0.0905, 0.8228], ["Ti", 0.516, 0.5785, 0.8415], ["Ti", 0.0524, 0.4146, 0.7916], ["Ti", 0.5471, 0.0698, 0.6558], ["O", 0.9005, 0.7167, 0.8359], ["Ti", 0.8226, 0.127, 0.7536], ["O", 0.2088, 0.8734, 0.5462], ["O", 0.7901, 0.3567, 0.8828], ["Ti", 0.4221, 0.887, 0.9217], ["O", 0.6833, 0.5279, 0.9227], ["O", 0.2104, 0.3101, 0.559], ["O", 0.3144, 0.817, 0.8868], ["O", 0.6899, 0.7901, 0.7894], ["Ti", 0.4164, 0.2163, 0.7123], ["O", 0.0233, 0.7283, 0.9379], ["Ti", 0.4862, 0.4223, 0.7557], ["O", 0.02, 0.5584, 0.5251], ["Ti", 0.1568, 0.9814, 0.7696], ["Ti", 0.5879, 0.2229, 0.8089], ["O", 0.0704, 0.647, 0.7269], ["Sc", 0.4839, 0.6539, 0.7215], ["O", 0.6613, 0.895, 0.5388], ["O", 0.9591, 0.183, 0.757], ["O", 0.6072, 0.3758, 0.7854], ["Sc", 0.8986, 0.8927, 0.8141], ["O", 0.2915, 0.5679, 0.7297], ["Sc", 0.405, 0.816, 0.6517], ["O", 0.2976, 0.1041, 0.5511], ["O", 0.1108, 0.4698, 0.6625], ["O", 0.3334, 0.7263, 0.592], ["O", 0.0703, 0.3723, 0.7353], ["O", 0.5253, 0.043, 0.5923], ["O", 0.1392, 0.8614, 0.7264], ["O", 0.7997, 0.8959, 0.6133], ["O", 0.9398, 0.0066, 0.6784], ["Sc", 0.7466, 0.4716, 0.7752], ["O", 0.9623, 0.5315, 0.8916], ["O", 0.9342, 0.8017, 0.7601], ["O", 0.8167, 0.4826, 0.5721], ["Ti", 0.9877, 0.6739, 0.885], ["O", 0.9131, 0.4732, 0.7942], ["Ti", 0.647, 0.3821, 0.8995], ["Ti", 0.5368, 0.9056, 0.5639], ["Ti", 0.3279, 0.7905, 0.8261], ["O", 0.7266, 0.1899, 0.7905], ["O", 0.7428, 0.8936, 0.8548], ["Ti", 0.2895, 0.5598, 0.7909], ["Sc", 0.0418, 0.6274, 0.664], ["O", 0.5807, 0.2648, 0.8644], ["O", 0.5621, 0.1898, 0.695], ["O", 0.6323, 0.6432, 0.9892], ["O", 0.3623, 0.6329, 0.8402], ["Sc", 0.2813, 0.0377, 0.6721], ["O", 0.0384, 0.6849, 0.5975], ["Ti", 0.1614, 0.4091, 0.6025], ["Ti", 0.3859, 0.3824, 0.914], ["O", 0.1349, 0.0653, 0.7052], ["O", 0.8353, 0.314, 0.6396], ["O", 0.7804, 0.1541, 0.6984], ["Ti", 0.6863, 0.8637, 0.7408], ["Ti", 0.0528, 0.0122, 0.9194], ["Sc", 0.6854, 0.8086, 0.6471], ["O", 0.126, 0.7069, 0.87], ["O", 0.5731, 0.6897, 0.8731], ["O", 0.6553, 0.9749, 0.6682], ["O", 0.5953, 0.1254, 0.513], ["O", 0.3213, 0.2062, 0.855], ["O", 0.3331, 0.4129, 0.7883], ["Sc", 0.5896, 0.934, 0.8269], ["O", 0.4657, 0.5674, 0.781], ["Sc", 0.2399, 0.4122, 0.7006], ["Ti", 0.5347, 0.4115, 0.6011], ["O", 0.8431, 0.6851, 0.565], ["Ti", 0.1776, 0.0152, 0.5657], ["O", 0.7683, 0.7411, 0.9119], ["O", 0.9363, 0.9424, 0.887], ["Sc", 0.9426, 0.6413, 0.7689], ["Ti", 0.8035, 0.9031, 0.9131], ["Ti", 0.6002, 0.1738, 0.5682], ["Ti", 0.6406, 0.6776, 0.9322], ["Sc", 0.4435, 0.1232, 0.8843], ["O", 0.1541, 0.9065, 0.9412], ["Sc", 0.4215, 0.9327, 0.7488], ["O", 0.869, 0.8799, 0.9712], ["O", 0.5101, 0.9556, 0.8824], ["O", 0.6337, 0.4007, 0.6452], ["O", 0.6938, 0.6392, 0.6297], ["O", 0.2113, 0.5392, 0.5894], ["O", 0.1668, 0.1325, 0.7805], ["Ti", 0.7184, 0.2844, 0.6726], ["Ti", 0.0987, 0.1992, 0.7318], ["Sc", 0.1751, 0.7978, 0.6063], ["O", 0.6675, 0.5645, 0.8217], ["Ti", 0.7189, 0.5944, 0.5736], ["O", 0.2725, 0.9078, 0.6339], ["Ti", 0.0343, 0.0986, 0.6449], ["O", 0.3945, 0.4341, 0.9691], ["Ti", 0.958, 0.5669, 0.5737], ["O", 0.2475, 0.3889, 0.9033], ["O", 0.7225, 0.2575, 0.5542], ["O", 0.87, 0.4006, 0.9692], ["Sc", 0.7285, 0.7117, 0.8443], ["O", 0.0382, 0.2321, 0.6729], ["O", 0.1269, 0.3132, 0.8231], ["O", 0.3608, 0.793, 0.7182], ["O", 0.7258, 0.0085, 0.9364], ["O", 0.098, 0.081, 0.5219], ["O", 0.4164, 0.4868, 0.6086], ["O", 0.9267, 0.1316, 0.6083], ["O", 0.497, 0.4617, 0.8789], ["O", 0.3556, 0.0797, 0.7329], ["O", 0.5413, 0.8209, 0.6117], ["O", 0.7731, 0.3825, 0.7133], ["O", 0.1801, 0.1084, 0.6196], ["Sc", 0.1612, 0.2566, 0.8812], ["O", 0.3869, 0.1575, 0.6537], ["O", 0.2308, 0.6484, 0.9532], ["O", 0.8126, 0.9797, 0.7661], ["Sc", 0.7339, 0.5373, 0.6832], ["O", 0.2489, 0.262, 0.7258], ["O", 0.2427, 0.7174, 0.7841], ["Sc", 0.9297, 0.8304, 0.5874], ["O", 0.6256, 0.3295, 0.9503], ["O", 0.8011, 0.5976, 0.7399], ["Ti", 0.325, 0.6065, 0.6226], ["O", 0.4267, 0.2441, 0.9306], ["O", 0.9074, 0.8718, 0.5231], ["O", 0.0447, 0.9542, 0.8019], ["O", 0.4373, 0.8946, 0.5179], ["O", 0.2095, 0.69, 0.6602], ["Sc", 0.872, 0.317, 0.5752], ["O", 0.4312, 0.6492, 0.662], ["O", 0.0216, 0.3047, 0.9179], ["O", 0.8965, 0.3323, 0.51], ["O", 0.2812, 0.925, 0.7948], ["O", 0.3657, 0.8492, 0.9783], ["Sc", 0.3151, 0.2194, 0.5991], ["O", 0.6716, 0.1586, 0.6248]]}, "structure_after_r2scan": {"lattice_angstrom": [[12.219, 0.0, 0.0], [0.0, 12.219, 0.0], [0.0, 0.0, 31.295]], "sites_fractional": [["In", 0.9927, 0.9772, 0.4855], ["In", 0.2145, 0.2041, 0.5057], ["In", 0.9678, 0.4597, 0.4738], ["In", 0.2968, 0.8033, 0.4974], ["In", 0.5118, 0.0064, 0.4764], ["In", 0.7469, 0.2474, 0.4887], ["In", 0.5531, 0.5412, 0.4943], ["In", 0.7647, 0.7867, 0.5034], ["As", 0.1344, 0.3528, 0.4438], ["As", 0.3602, 0.13, 0.4432], ["As", 0.1361, 0.8646, 0.4404], ["As", 0.3827, 0.6328, 0.4521], ["As", 0.6234, 0.3801, 0.4427], ["As", 0.871, 0.1168, 0.4412], ["As", 0.6403, 0.8695, 0.4379], ["As", 0.8609, 0.6292, 0.4419], ["In", 0.9996, 0.2453, 0.3918], ["In", 0.2475, 0.9996, 0.3908], ["In", 0.9967, 0.7416, 0.3925], ["In", 0.2508, 0.498, 0.3955], ["In", 0.4945, 0.2507, 0.393], ["In", 0.751, 0.9996, 0.3887], ["In", 0.5008, 0.7486, 0.3928], ["In", 0.7494, 0.5022, 0.3904], ["As", 0.125, 0.125, 0.3416], ["As", 0.375, 0.375, 0.3416], ["As", 0.125, 0.625, 0.3416], ["As", 0.375, 0.875, 0.3416], ["As", 0.625, 0.125, 0.3416], ["As", 0.875, 0.375, 0.3416], ["As", 0.625, 0.625, 0.3416], ["As", 0.875, 0.875, 0.3416], ["In", 0.0, 0.0, 0.2928], ["In", 0.25, 0.25, 0.2928], ["In", 0.0, 0.5, 0.2928], ["In", 0.25, 0.75, 0.2928], ["In", 0.5, 0.0, 0.2928], ["In", 0.75, 0.25, 0.2928], ["In", 0.5, 0.5, 0.2928], ["In", 0.75, 0.75, 0.2928], ["As", 0.125, 0.375, 0.244], ["As", 0.375, 0.125, 0.244], ["As", 0.125, 0.875, 0.244], ["As", 0.375, 0.625, 0.244], ["As", 0.625, 0.375, 0.244], ["As", 0.875, 0.125, 0.244], ["As", 0.625, 0.875, 0.244], ["As", 0.875, 0.625, 0.244], ["In", 0.0, 0.25, 0.1952], ["In", 0.25, 0.0, 0.1952], ["In", 0.0, 0.75, 0.1952], ["In", 0.25, 0.5, 0.1952], ["In", 0.5, 0.25, 0.1952], ["In", 0.75, 0.0, 0.1952], ["In", 0.5, 0.75, 0.1952], ["In", 0.75, 0.5, 0.1952], ["As", 0.125, 0.125, 0.1464], ["As", 0.375, 0.375, 0.1464], ["As", 0.125, 0.625, 0.1464], ["As", 0.375, 0.875, 0.1464], ["As", 0.625, 0.125, 0.1464], ["As", 0.875, 0.375, 0.1464], ["As", 0.625, 0.625, 0.1464], ["As", 0.875, 0.875, 0.1464], ["In", 0.0007, 0.9995, 0.0953], ["In", 0.2508, 0.2511, 0.0938], ["In", 0.0012, 0.4998, 0.0938], ["In", 0.2428, 0.7545, 0.0966], ["In", 0.4914, 0.0111, 0.0959], ["In", 0.7499, 0.2503, 0.0968], ["In", 0.4984, 0.5021, 0.0988], ["In", 0.753, 0.7467, 0.0966], ["As", 0.1286, 0.3756, 0.0393], ["As", 0.3712, 0.1304, 0.0407], ["As", 0.1234, 0.8765, 0.0446], ["As", 0.3671, 0.6203, 0.0518], ["As", 0.6199, 0.3758, 0.0508], ["As", 0.8766, 0.1312, 0.0445], ["As", 0.6256, 0.8829, 0.0527], ["As", 0.8686, 0.6176, 0.0455], ["In", 0.0197, 0.228, 0.9919], ["In", 0.2497, 0.9945, 0.9887], ["In", 0.9776, 0.7608, 0.9993], ["In", 0.267, 0.5001, 0.9924], ["In", 0.491, 0.2786, 0.9947], ["In", 0.7641, 0.9831, 0.0024], ["In", 0.4897, 0.7577, 0.0111], ["In", 0.7277, 0.4957, 0.9961], ["O", 0.0651, 0.9223, 0.602], ["O", 0.4459, 0.9495, 0.6821], ["O", 0.6584, 0.6562, 0.5224], ["O", 0.0077, 0.4177, 0.5878], ["O", 0.086, 0.0778, 0.9689], ["Ti", 0.2054, 0.713, 0.7258], ["O", 0.7922, 0.8152, 0.7], ["O", 0.5793, 0.945, 0.7631], ["O", 0.3387, 0.0158, 0.9274], ["O", 0.1227, 0.0782, 0.8826], ["O", 0.9842, 0.7745, 0.6642], ["O", 0.5112, 0.7627, 0.9438], ["O", 0.4868, 0.2637, 0.5837], ["Ti", 0.9038, 0.3828, 0.9167], ["Sc", 0.28, 0.2389, 0.8008], ["O", 0.8976, 0.5253, 0.6654], ["O", 0.2544, 0.3289, 0.6428], ["O", 0.4565, 0.8123, 0.8102], ["O", 0.5922, 0.5038, 0.7263], ["Ti", 0.1769, 0.7354, 0.9202], ["O", 0.1259, 0.5188, 0.8014], ["Sc", 0.9541, 0.3739, 0.6836], ["O", 0.5945, 0.485, 0.559], ["O", 0.4137, 0.3575, 0.7095], ["Ti", 0.9372, 0.85, 0.7079], ["Sc", 0.7971, 0.0357, 0.6461], ["O", 0.5909, 0.7608, 0.7075], ["O", 0.4439, 0.2357, 0.7761], ["O", 0.5108, 0.0727, 0.8265], ["Ti", 0.5066, 0.5612, 0.844], ["Ti", 0.0416, 0.4009, 0.7965], ["Ti", 0.5437, 0.056, 0.6606], ["O", 0.8949, 0.6963, 0.8387], ["Ti", 0.817, 0.1102, 0.7556], ["O", 0.2102, 0.8658, 0.5492], ["O", 0.7823, 0.3466, 0.8865], ["Ti", 0.4079, 0.8774, 0.9243], ["O", 0.66, 0.5142, 0.9267], ["O", 0.2093, 0.2983, 0.5624], ["O", 0.3069, 0.8003, 0.8886], ["O", 0.6871, 0.7717, 0.7913], ["Ti", 0.4083, 0.1979, 0.7171], ["O", 0.0147, 0.7014, 0.9358], ["Ti", 0.4799, 0.4047, 0.7593], ["O", 0.0189, 0.5691, 0.5208], ["Ti", 0.1546, 0.9678, 0.7728], ["Ti", 0.5809, 0.2037, 0.8113], ["O", 0.0669, 0.6336, 0.7274], ["Sc", 0.4869, 0.6389, 0.7246], ["O", 0.66, 0.8899, 0.5422], ["O", 0.9528, 0.1654, 0.7617], ["O", 0.604, 0.3523, 0.7857], ["Sc", 0.8944, 0.8764, 0.8154], ["O", 0.2795, 0.5491, 0.7322], ["Sc", 0.4068, 0.8011, 0.6557], ["O", 0.2963, 0.0945, 0.5549], ["O", 0.1008, 0.4502, 0.6647], ["O", 0.3347, 0.7145, 0.5951], ["O", 0.0635, 0.3556, 0.7406], ["O", 0.5261, 0.0356, 0.5959], ["O", 0.1421, 0.8473, 0.7297], ["O", 0.7991, 0.8868, 0.6166], ["O", 0.9349, 0.9925, 0.6829], ["Sc", 0.7345, 0.4602, 0.7749], ["O", 0.9715, 0.4976, 0.888], ["O", 0.9326, 0.7853, 0.7629], ["O", 0.8155, 0.4834, 0.5722], ["Ti", 0.988, 0.6428, 0.8831], ["O", 0.903, 0.4593, 0.7953], ["Ti", 0.6388, 0.3657, 0.9027], ["Ti", 0.5348, 0.8994, 0.5666], ["Ti", 0.3235, 0.7742, 0.8284], ["O", 0.719, 0.1631, 0.7942], ["O", 0.7411, 0.8808, 0.8556], ["Ti", 0.28, 0.546, 0.7929], ["Sc", 0.0386, 0.6119, 0.6645], ["O", 0.5763, 0.2481, 0.866], ["O", 0.5522, 0.1645, 0.7026], ["O", 0.6356, 0.6461, 0.9925], ["O", 0.3543, 0.6163, 0.8425], ["Sc", 0.2761, 0.0222, 0.6757], ["O", 0.038, 0.6774, 0.5982], ["Ti", 0.1571, 0.3983, 0.6048], ["Ti", 0.3712, 0.3488, 0.9112], ["O", 0.1304, 0.0506, 0.7099], ["O", 0.8438, 0.3039, 0.6393], ["O", 0.7787, 0.1474, 0.7008], ["Ti", 0.6832, 0.8488, 0.7436], ["Ti", 0.0581, 0.9945, 0.9189], ["Sc", 0.6835, 0.7999, 0.6491], ["O", 0.1245, 0.6811, 0.8683], ["O", 0.5657, 0.6753, 0.8732], ["O", 0.6558, 0.964, 0.6723], ["O", 0.5929, 0.1189, 0.516], ["O", 0.3188, 0.221, 0.8637], ["O", 0.3258, 0.3996, 0.7932], ["Sc", 0.583, 0.9196, 0.8315], ["O", 0.4576, 0.5519, 0.7827], ["Sc", 0.2313, 0.3967, 0.7031], ["Ti", 0.5366, 0.4028, 0.6024], ["O", 0.8407, 0.6853, 0.5647], ["Ti", 0.175, 0.0075, 0.5682], ["O", 0.7534, 0.7308, 0.9141], ["O", 0.9343, 0.9333, 0.8895], ["Sc", 0.9396, 0.6242, 0.7702], ["Ti", 0.8001, 0.8883, 0.9138], ["Ti", 0.6002, 0.165, 0.5712], ["Ti", 0.6271, 0.6641, 0.9345], ["Sc", 0.4362, 0.1074, 0.8875], ["O", 0.1444, 0.8793, 0.9381], ["Sc", 0.4183, 0.9163, 0.7522], ["O", 0.8726, 0.8729, 0.9718], ["O", 0.5088, 0.9437, 0.8896], ["O", 0.6367, 0.3912, 0.6467], ["O", 0.6944, 0.632, 0.6309], ["O", 0.2122, 0.5261, 0.5927], ["O", 0.1638, 0.1197, 0.7854], ["Ti", 0.7256, 0.2751, 0.6706], ["Ti", 0.0932, 0.184, 0.7365], ["Sc", 0.176, 0.7868, 0.6084], ["O", 0.6602, 0.5459, 0.8239], ["Ti", 0.7165, 0.5933, 0.5743], ["O", 0.2717, 0.8898, 0.6398], ["Ti", 0.0324, 0.0838, 0.6495], ["O", 0.3985, 0.4136, 0.9662], ["Ti", 0.9594, 0.5679, 0.5698], ["O", 0.2285, 0.3643, 0.9176], ["O", 0.7227, 0.2504, 0.5568], ["O", 0.8653, 0.419, 0.9686], ["Sc", 0.7212, 0.6922, 0.8461], ["O", 0.0333, 0.2174, 0.6781], ["O", 0.1165, 0.3012, 0.8295], ["O", 0.362, 0.7745, 0.7218], ["O", 0.7205, 0.9914, 0.9375], ["O", 0.0964, 0.0749, 0.5248], ["O", 0.4162, 0.4711, 0.6124], ["O", 0.926, 0.1102, 0.6129], ["O", 0.4832, 0.4408, 0.8792], ["O", 0.3466, 0.0616, 0.7363], ["O", 0.5393, 0.8127, 0.614], ["O", 0.7823, 0.372, 0.7131], ["O", 0.1788, 0.0951, 0.6235], ["Sc", 0.1474, 0.241, 0.887], ["O", 0.3821, 0.1438, 0.6579], ["O", 0.2297, 0.6365, 0.9547], ["O", 0.8104, 0.9612, 0.766], ["Sc", 0.7359, 0.5285, 0.6845], ["O", 0.2428, 0.249, 0.7308], ["O", 0.2395, 0.7017, 0.7858], ["Sc", 0.9288, 0.8259, 0.5888], ["O", 0.6284, 0.3046, 0.9521], ["O", 0.7978, 0.5873, 0.7414], ["Ti", 0.3257, 0.5942, 0.6253], ["O", 0.4278, 0.2224, 0.9343], ["O", 0.9062, 0.8724, 0.5251], ["O", 0.0409, 0.939, 0.8042], ["O", 0.4367, 0.8907, 0.5199], ["O", 0.2086, 0.6735, 0.6619], ["Sc", 0.8696, 0.3265, 0.5737], ["O", 0.4315, 0.6335, 0.6653], ["O", 0.006, 0.2712, 0.9255], ["O", 0.8895, 0.3359, 0.5091], ["O", 0.2774, 0.9091, 0.7986], ["O", 0.3697, 0.8685, 0.9835], ["Sc", 0.3143, 0.2088, 0.6034], ["O", 0.6695, 0.1531, 0.6293]]}, "definitions": "The barrier for holes is the channel's valence edge less the insulator's, and that for electrons is the insulator's conduction edge less the channel's. By our own rule, the glass's valence edge passes over one filled level for every 20 anions, which in oxides usually puts it 0.2 to 0.7 eV under the highest, and with nitrogen can put it further. Its conduction edge passes over up to as many empty levels that are spread over fewer than ten atoms.", "run_times": ["r²SCAN and HSE06 on the channel's crystal in our DFT code (8 atoms): 52 s on 16 vCPUs (AMD EPYC).", "melt, quench and vibrations of the glass with PET-MAD, 6 runs (112 atoms): 1,436 to 2,249 s each on 4 vCPUs (AMD EPYC, Intel Xeon).", "r²SCAN relaxation of the glass in our DFT code, 6 runs (112 atoms): 162 to 376 s each on 16 vCPUs (AMD EPYC, Intel Xeon).", "levels of the glass in our DFT code, once with HSE06 and twice with dielectric-dependent PBE0, 6 runs (112 atoms): 349 to 673 s each on 16 vCPUs (AMD EPYC, Intel Xeon).", "melt and quench of the insulator on the channel with PET-MAD, 10 runs (254 atoms): 807 to 1,622 s each on 16 vCPUs (AMD EPYC, Intel Xeon).", "r²SCAN relaxation of the stack in our DFT code, 10 runs (254 atoms): 302 to 685 s each on 16 vCPUs (AMD EPYC, Intel Xeon)."]}